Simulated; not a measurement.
{"title": "Diffusion of La through RhAl, by Rh vacancies", "series": ["Guests in RhAl, on the Rh site", "La in intermetallic compounds, on a host atom's site"], "method": "Plane-wave PAW DFT in our DFT code, in a neutral periodic cell of the ideal crystal, of fixed size, at 0 K, with no zero-point energy or spin–orbit coupling. The learned potential PET-OMat-S 1.0 proposed starting structures, and gives none of the values. r²SCAN relaxed them with quicker settings: a 2×2×2 k-mesh, a smearing of 0.2 eV, coarser grids, larger cores for a host's late metals, and plane waves that fade out around 390 eV. r²SCAN's energies are single points at those structures, on a 8×8×8 mesh (interpolated from a coarser one) with that cutoff at 450 eV and a search for lower electronic and magnetic states, and are extrapolated from a smearing of 0.1 eV to none. PBEsol, RPBE and optB86b-vdW gave single points on the coarse mesh, with spin only where r²SCAN has moments and with those structures stretched to each one's own lattice, and take r²SCAN's correction for the mesh.", "search": "The potential found 10 forms and tried 86 paths between them. r²SCAN then made 12 relaxations, screened the saddles that could matter by single points, and made 9 climbing-image elastic bands, from bent starts. No saddle's vibrations were calculated. The search allows one vacancy, within 5.4 Å of the guest, and at most one host atom on a wrong site, so it leaves out clusters of vacancies. This is diffusion through the perfect lattice, while in a real film grain boundaries are often much faster.", "definitions": "The migration barrier is the highest saddle of the lowest path found on which the guest can travel without end, over the defect's lowest form. The pair has to travel as a whole, so the vacancy must also get round the guest, or leave it and come back. A binding energy is positive where the two attract. The activation energies are the highest saddle over the lone guest on its site, with and without the cost of making the vacancy, and hold at low temperature while few guests are paired. But where a vacancy costs less than the binding energy, most guests on these sites are paired in equilibrium, so the one with equilibrium vacancies counts from the pair, and equals the migration barrier. Clusters aren't allowed for. A guest that prefers another sort of site has to pay that difference too. A removed host atom goes to a reservoir at either of two limits. Each is where the host meets that pure element (face-centred cubic Rh; face-centred cubic Al) or, if that comes first, where the other element's vacancies cost nothing. Each method has its own limits, which are named as in r²SCAN. These are outer bounds, which ignore antisites, the host's other compounds and any that the guest would form. A relaxation volume is by how much the defect would swell a free crystal, and directions are on the conventional cell's three axes.", "known_errors": "Against measurements, the main method's activation energies with equilibrium vacancies, taken at a pure element's chemical potential or midway between the two and not at these records' narrower limits, were 51% off on average (2.25 eV, and at worst 101% too high, for Mo in MoSi₂) for 10 cases in TiC, ZrC, NbC, NiAl, MoSi₂, TiSi₂, CoSi₂ and TiN, and 9 were too high. That misses our mark for the values. The other functionals erred alike. The cell's size and the search's limits explain a part. The rest, which wasn't tested, is probably that real samples are off stoichiometry, and diffuse by clusters of defects or along boundaries. So diffusion in a real film may be many decades faster. The barrier wasn't checked apart from the other terms. In tests, a final mesh 1.6 times as dense moved 9 barriers by 0.01 eV on average (0.4% of their size, and 0.03 eV at most), and 21 vacancies' formation energies by 0.03 eV on average (1.4% of their size, and 0.13 eV at most). Cells of twice the size moved 14 barriers by 0.09 eV on average (3.0% of their size, and 0.39 eV at most), and 12 vacancies' formation energies by 0.07 eV on average (2.3% of their size, and 0.29 eV at most). VASP in our DFT code's place moved 7 barriers by 0.01 eV on average (0.3% of their size, and 0.02 eV at most), and 4 vacancies' formation energies by 0.01 eV on average (0.3% of their size, and 0.02 eV at most). The search can miss a lower path or form. Of 53 routes that a test searched again, twice as hard and with other potentials, 4 ended with a saddle or a resting form over 0.1 eV lower, and 2 with one that much higher, by up to 23% of the barrier. Binding energies are less sure in proportion. The denser mesh moved 7 of them by 0.03 eV on average (9% of their size, and 0.06 eV at most), and the larger cells moved 10 by 0.04 eV (10%, and 0.14 eV at most).", "doubts": ["Some of these results are doubtful; see the notes after them."], "host": {"name": "RhAl", "structure": "CsCl type", "space_group": "Pm-3m (221)", "r²SCAN lattice constants, Å": [2.979, 2.979, 2.979], "r²SCAN bulk modulus, GPa": 213, "supercell": "108 sites, at least 12.64 Å from their images", "formation energy, eV per atom": {"r²SCAN": -1.16, "PBEsol": -1.09, "RPBE": -1.06, "optB86b-vdW": -1.07}, "r²SCAN mean Bader charges, e": {"Rh": -2.15, "Al": 2.15}, "r²SCAN chemical potentials, in eV from the pure elements'": {"Rh-rich (where Al vacancies cost nothing)": {"Rh": -0.2, "Al": -2.13}, "Al-rich (where Rh vacancies cost nothing)": {"Rh": -1.98, "Al": -0.34}}}, "values": {"migration barrier, eV": {"r²SCAN": 3.35, "PBEsol": 3.33, "RPBE": 3.1, "optB86b-vdW": 3.21}, "vacancy's formation energy, eV": {"against pure Rh": {"r²SCAN": 1.98, "PBEsol": 1.94, "RPBE": 1.82, "optB86b-vdW": 1.85}, "Rh-rich (where Al vacancies cost nothing)": {"r²SCAN": 1.78, "PBEsol": 1.94, "RPBE": 1.59, "optB86b-vdW": 1.73}, "Al-rich (where Rh vacancies cost nothing)": {"r²SCAN": 0.0, "PBEsol": 0.0, "RPBE": 0.0, "optB86b-vdW": 0.0}}, "activation energy with equilibrium vacancies, eV": {"Rh-rich (where Al vacancies cost nothing)": {"r²SCAN": 4.49, "PBEsol": 4.66, "RPBE": 4.12, "optB86b-vdW": 4.35}, "Al-rich (where Rh vacancies cost nothing)": {"r²SCAN": 3.35, "PBEsol": 3.33, "RPBE": 3.1, "optB86b-vdW": 3.21}}, "binding energy of the lowest pair, eV": {"r²SCAN": 0.65, "PBEsol": 0.61, "RPBE": 0.57, "optB86b-vdW": 0.6}, "activation energy at a fixed concentration of vacancies, eV": {"r²SCAN": 2.7, "PBEsol": 2.73, "RPBE": 2.53, "optB86b-vdW": 2.62}, "r²SCAN binding energy of a pair 4.21 Å apart, partly with the quicker settings, eV": 0.41, "the path's highest hop that moves the guest": {"in which": "an atom of Al moves 1.98 Å and the guest moves 1.0 Å", "its top over the lowest pair, eV": {"r²SCAN": 0.62, "PBEsol": 0.59, "RPBE": 0.53, "optB86b-vdW": 0.57}}, "directions": "That barrier is for travel in all three dimensions.", "agreement": "r²SCAN, PBEsol, RPBE and optB86b-vdW put the migration barrier from 3.10 to 3.35 eV, a spread of 7% of r²SCAN's value."}, "rates": {"about": "Each is log₁₀ of a rate in s⁻¹, as ν exp(−E/kT) with that functional's energy. ν is 3.7 THz, the frequency in a sine-shaped well of the limiting hop's r²SCAN height, length and mass. That leaves out the entropy and the number of equivalent hops, which can add two or more decades, and an error of 0.1 eV is 0.75 decades at 400 °C.", "one pair's passages over the highest saddle": {"100 °C": {"r²SCAN": -32.7, "PBEsol": -32.4, "RPBE": -29.3, "optB86b-vdW": -30.8}, "400 °C": {"r²SCAN": -12.5, "PBEsol": -12.4, "RPBE": -10.7, "optB86b-vdW": -11.5}, "800 °C": {"r²SCAN": -3.2, "PBEsol": -3.1, "RPBE": -2.0, "optB86b-vdW": -2.5}}}, "the lowest form, in r²SCAN": {"form": "The guest is on a site of Rh, 0.43 Å from its centre. Empty or shared sites: Al (2.2 Å from the guest), Rh (4.7 Å from the guest). An atom of Al (3.0 Å from the guest) lies off the sites, 2.45 Å from an atom of Rh.", "guest's nearest atoms' distances, Å": {"Al": [2.77, 2.77, 2.77, 2.92, 2.92, 2.92, 2.98, 3.05], "Rh": [2.81, 2.82, 2.82, 3.24, 3.24, 3.25]}, "guest's Bader charge, e": 0.82, "guest's Bader volume, Å³": 18.7, "guest's moment, μB": 0.0, "relaxation volume, Å³": 17.8, "atoms around the guest (x y z from it, Å)": "Al -1.39 -1.95 1.38; Al 1.95 1.39 1.38; Al -1.38 1.38 -1.96; Rh 0.29 -0.29 2.78; Rh -2.79 -0.29 -0.30; Rh 0.29 2.79 -0.30; Al 1.84 -1.84 1.32; Al -1.33 -1.84 -1.85; Al 1.84 1.33 -1.85; Al -1.72 1.72 1.72; Al 1.76 -1.76 -1.77; Rh 0.24 -3.22 -0.25; Rh 3.22 -0.24 -0.25; Rh 0.24 -0.24 -3.23"}, "the highest saddle, in r²SCAN": {"on a hop in which": "an atom of Rh moves 3.2 Å", "that atom's nearest atoms' distances, Å": {"Al": [2.15, 2.43, 2.43], "La": [2.34]}, "guest's nearest atoms' distances, Å": {"Rh": [2.34, 2.76, 2.76, 2.8, 2.8, 2.88], "Al": [2.96, 2.96, 2.97, 3.04]}, "guest's Bader charge, e": 1.11, "guest's Bader volume, Å³": 17.3, "guest's moment, μB": 0.0, "relaxation volume, Å³": 24.3, "atoms around the guest (x y z from it, Å)": "Rh 1.66 -1.66 0.03; Rh 1.31 1.90 -1.52; Rh -1.90 -1.31 -1.52; Rh 1.25 1.89 1.65; Rh -1.89 -1.25 1.65; Rh -1.76 1.76 -1.45; Al -0.41 -2.93 0.08; Al 2.93 0.41 0.08; Al -1.75 1.75 1.64; Al -0.27 0.27 -3.02; Al -0.21 0.21 3.13; Al -3.30 0.21 0.03; Al -0.21 3.30 0.03"}, "path": {"about": "Energies here are r²SCAN's with the quicker settings, over form A, which is the lowest with the final ones. These hops can be repeated without end, and each round advances the guest by 2.11 Å along [1 0 1] on average.", "forms": {"A": {"energy, eV": 0.0, "form": "The guest is on a site of Rh, 0.43 Å from its centre. Empty or shared sites: Al (2.2 Å from the guest), Rh (4.7 Å from the guest). An atom of Al (3.0 Å from the guest) lies off the sites, 2.45 Å from an atom of Rh."}, "B": {"energy, eV": 0.31, "form": "The guest is on a site of Al, 0.39 Å from its centre. Empty or shared site: Rh (2.2 Å from the guest). An atom of Al (3.0 Å from the guest) stands on a site of Rh."}, "C": {"energy, eV": 0.31, "form": "The guest is on a site of Al, 0.38 Å from its centre. Empty or shared site: Rh (2.2 Å from the guest). An atom of Al (2.9 Å from the guest) stands on a site of Rh."}, "D": {"energy, eV": 0.42, "form": "The guest lies off the sites, 1.03 Å from the nearest. Empty or shared sites: Rh (1.0 Å from the guest), Al (1.5 Å from the guest). An atom of Al (3.2 Å from the guest) stands on a site of Rh."}, "E": {"energy, eV": 0.24, "form": "The guest is on a site of Rh, 0.04 Å from its centre. Empty site: Rh (4.2 Å from the guest)."}}, "hops": [{"from": "A", "to": "B", "in which": "an atom of Al moves 1.8 Å and the guest moves 1.76 Å", "top, eV": 0.49}, {"from": "B", "to": "C", "in which": "an atom of Rh moves 3.2 Å", "top, eV": 3.35}, {"from": "C", "to": "D", "in which": "the guest moves 1.17 Å", "top, eV": 0.5}, {"from": "D", "to": "E", "in which": "an atom of Al moves 1.98 Å and the guest moves 1.0 Å", "top, eV": 0.63}, {"from": "E", "to": "D", "in which": "an atom of Al moves 1.98 Å and the guest moves 1.0 Å", "top, eV": 0.63}, {"from": "D", "to": "C", "in which": "the guest moves 1.17 Å", "top, eV": 0.5}, {"from": "C", "to": "C", "in which": "an atom of Al moves 2.76 Å and an atom of Al moves 2.76 Å", "top, eV": 2.66}, {"from": "C", "to": "B", "in which": "an atom of Rh moves 3.2 Å", "top, eV": 3.35}, {"from": "B", "to": "A", "in which": "an atom of Al moves 1.8 Å and the guest moves 1.76 Å", "top, eV": 0.49}]}, "notes_on_the_results": {"doubts": ["In r²SCAN the guest and a vacancy on the Rh sites still attract by 0.41 eV when 4.21 Å apart. If that comes from the cell's size, that site's solution, binding and activation energies are off by up to as much.", "A host atom's hop limits the path, and atoms can take wrong sites well under its top. Cycles with two host atoms on wrong sites weren't tried, so the barrier is an upper bound.", "The host's atoms are arranged otherwise in the lowest pair than round the lone vacancy. The other methods take r²SCAN's choice for each, which may itself make their binding energies differ."]}, "run_times": ["r²SCAN relaxation of the perfect supercell, in our DFT code (108 atoms): 87 s on 16 vCPUs (AMD EPYC).", "r²SCAN single points at the full cutoff, on the fine mesh with a search for lower electronic states, and on the coarse mesh, in our DFT code, 6 runs (107 to 108 atoms): 41 to 54 s each on one H100.", "single points in PBEsol, RPBE, optB86b-vdW, in our DFT code, 4 runs (107 to 108 atoms): 11 to 35 s each on one H100.", "relaxations of a reference crystal or molecule in each functional, in our DFT code, 8 runs (1 to 4 atoms): 5 to 47 s each on 8 vCPUs (AMD EPYC).", "a search for forms and paths with the learned potential PET-OMat-S 1.0, which only proposes structures (107 atoms): 732 s on 8 vCPUs (AMD EPYC).", "a stretch of the search for the lowest path, which is many r²SCAN relaxations and elastic bands, in our DFT code (107 atoms): 129 s on one H100.", "a search for single sites' forms with the learned potential PET-OMat-S 1.0, which only proposes structures, 2 runs (107 to 108 atoms): 34 to 233 s each on 4 vCPUs (AMD EPYC).", "r²SCAN relaxations of one site, in our DFT code, 2 runs (107 to 108 atoms): 32 to 34 s each on 8 vCPUs (AMD EPYC, AMD EPYC 9755)."]}